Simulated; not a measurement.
{"formula": "K2B4O7", "space_group": "P-1", "property": "Bader charges", "method": {"name": "r²SCAN, with Bader's analysis of the density", "program": "our DFT code", "known_error": "In our tests on over 100 crystals, our DFT code's and VASP's mean charges of an element differed by 0.01 e in the median, and by about 0.3 e at most, in perchlorates, where our DFT code's match a calculation with all the electrons."}, "notes": ["A Bader charge is not an oxidation state: in a salt it's usually smaller, and in an alloy it also counts how the atoms share the space.", "Our own script averages the atoms' charges, and gives any maximum of the density on a bond between two like atoms of a non-metal or metalloid to those atoms.", "The remaining notes are on the crystal's structure and ground state.", "The gap in r²SCAN is typically 20 to 30% too narrow, by our tests."], "structure": {"cell": {"a": 6.5, "b": 9.599, "c": 10.398, "alpha": 89.38, "beta": 77.34, "gamma": 78.8}, "sites": [["K", "2i", 0.1293, 0.1254, 0.0414], ["K", "2i", 0.1628, 0.5226, 0.1275], ["K", "2i", 0.2474, 1.0035, 0.4053], ["K", "2i", 0.2897, 0.6268, 0.5027], ["B", "2i", 0.0492, 0.1536, 0.7313], ["B", "2i", 0.1684, 0.3006, 0.5461], ["B", "2i", 0.3094, 0.9104, 0.7295], ["B", "2i", 0.3141, 0.3128, 0.7484], ["B", "2i", 0.3672, 0.8084, 0.1577], ["B", "2i", 0.3756, 0.5556, 0.8126], ["B", "2i", 0.3841, 0.2986, 0.3148], ["B", "2i", 0.4437, 0.7775, 0.9059], ["O", "2i", 0.0124, 0.2292, 0.6093], ["O", "2i", 0.1523, 0.8693, 0.1822], ["O", "2i", 0.1555, 0.231, 0.8044], ["O", "2i", 0.1755, 0.0111, 0.677], ["O", "2i", 0.1807, 0.321, 0.4135], ["O", "2i", 0.2689, 0.4454, 0.8312], ["O", "2i", 0.3006, 0.9021, 0.8619], ["O", "2i", 0.3006, 0.3515, 0.6104], ["O", "2i", 0.3286, 0.6552, 0.9138], ["O", "2i", 0.3516, 0.2554, 0.19], ["O", "2i", 0.4557, 0.8148, 0.6395], ["O", "2i", 0.4601, 0.763, 0.2611], ["O", "2i", 0.4729, 0.4326, 0.3006], ["O", "2i", 0.4886, 0.8026, 0.0326]], "relaxed_in": "r²SCAN", "starting_structure": "a measured one from the Crystallography Open Database"}, "values": {"mean_charges_e": {"K": 0.88, "B": 2.43, "O": -1.64}, "mean_basin_volumes_Å3": {"K": 19.8, "B": 1.4, "O": 15.4}}, "ground_state": {"method": "r²SCAN", "program": "our DFT code", "energy_above_hull_meV_per_atom": 0, "magnetic_order": "none"}, "run_times": {"this_property": ["Our DFT code, r²SCAN single point with Bader charges (52 atoms, 72 k-points): 47 s on 16 vCPUs (AMD EPYC)."]}}